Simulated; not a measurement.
{"fragment": "RuF5", "formula": "RuF5", "covered_by": "CH3CH(CH2)CH3*, 3 in the cell, or 2.8 a nm²", "abbreviations": {"CH3CH(CH2)CH3": "isobutyl, C4H9"}, "face": "RuAl(100)", "about": "Part of a network of reactions for the thermal atomic layer deposition of RuAl on itself. The slab was cut from the crystal at rev-vdW-DF2's lattice (a = 2.993 Å), and is 8.8 Å thick, with its lowest 57% of atoms held and Al outermost. In rev-vdW-DF2 it had the lowest surface energy of 8 endings of 5 low-index faces that aren't polar, each in its smallest cell, at chemical potentials midway between those of the film's equilibria with its two neighbouring solids. In rev-vdW-DF2's tests of this slab with Cl, CO and an adatom, a finer k-mesh than the energies' moved an energy of adsorption by up to 0.02 eV (0.9%), a wider cell (where the site was the same) by 0.02 eV (0.9%), and more held layers by 0.02 eV (1.2%), where the percentages are of those energies' mean size.", "method": "Plane-wave PAW DFT in our DFT code. rev-vdW-DF2 made the structures and vibrations, from starts that learned potentials proposed, and r²SCAN+rVV10, optB88-vdW and RPBE are single points on those structures. optB88-vdW is close kin to rev-vdW-DF2, so their agreement shows little. RPBE has no dispersion, so it binds large fragments too weakly, to the slab and to each other. A star marks what is adsorbed. Energies are electronic, with no zero-point energy unless they say so. PET-MAD ran with D3 dispersion. The slab is Al48Ru36, with its lowest 48 atoms held, in a cell of 1.07 nm² by 27.5 Å, with a dipole correction. Its k-mesh is 2×2 shifted for structures and 3×3 for energies, which are extrapolated from a Gaussian smearing of 0.2 eV. Each energy had a search for lower electronic states. rev-vdW-DF2's also tested for a magnet, and the other methods have spin only where it found one. In a bond or a structure the slab's atoms are marked (s) and the layer's (l), and z is from the slab's highest atom under the layer alone. Atoms count as bonded within 1.22 times the sum of their covalent radii plus 0.1 Å, and hollows of different stacking aren't told apart. Wavenumbers are with the slab held still, so by the reduced mass the stretch of a bond to one of its atoms is too low, by up to about half where that atom is much the lighter. The layer is held still too, so the stretch of a heavy atom's bond to one of its light atoms can be several times too low. The layer's copies are spectators, and whatever the equation names is added to them. Every structure has that same count, which stay whole on the slab but are arranged anew, and its energy is taken against the layer alone, as its own search arranged it, which needn't be the lowest way. What is added can squeeze the spectators into the rest of a small cell, which can cost more than on a wide face at this coverage. Only a metal atom that is added, bare or in a complex, may bond to spectators, and not if one of its ligands is their like. Any other bond to one counts as another species, and so as another step. Whether such a layer would form, or last at a process's temperature, isn't tested here.", "the_layer_alone_in_rev-vdW-DF2": {"copies_by_their_bonds": {"C to 1 Al": 3}}, "known_errors": ["Against 9 binding energies of H, O and small molecules on Ru, Rh and Ir, derived from measurements, the mean absolute error was 0.33 eV (29% of the mean size) in rev-vdW-DF2, 0.49 (43%) in r²SCAN+rVV10, 0.33 (29%) in optB88-vdW and 0.29 (25%) in RPBE. In rev-vdW-DF2, all of them were too strong. RPBE's error is mostly that of NH₃ and two alkanes, which it binds too weakly or not at all. In rev-vdW-DF2, 7 differences between them of over 0.2 eV (0.61 on average) were 25% off, and 100% had the right sign. So rev-vdW-DF2 missed our pass mark (0.2 eV and 25%, with differences under 50% off and 85% right in sign). Trends between faces are barely tested. No measured case had a halogen, a precursor or a large ligand, or was on Mo or a compound.", "In all 26 whole reactions that were checked against tabulated enthalpies (of metal halides, carbonyls and RuO₄), all four methods put the way from the gaseous precursor to the film too far uphill, by a mean 1.6 to 1.9 eV a molecule (47% to 57% of the mean size). Their spread doesn't show this error, and how it's shared among the steps is unknown.", "That check is of clean faces. Among spectators only two values were checked, water's binding among O on Ru and CO's barrier to burning among O on Rh (with 0.44 of a layer, against the measured 0.5), and the mean absolute error was 0.18 eV (20% of the mean size) in rev-vdW-DF2, 0.33 (37%) in r²SCAN+rVV10, 0.18 (21%) in optB88-vdW and 0.27 (30%) in RPBE. These are too few for a pass.", "A lower arrangement may exist. A fragment that is no step's reactant has seldom had such a start.", "Of 161 random states and tops on covered faces, a search twice as long from another seed found one lower by over 0.1 eV for 29 (18%), by 1.12 eV at most, and only a higher one for 25. It found one for 1 of the 2 that had none.", "In 14 random cases with no spin in the narrower cells, VASP's r²SCAN+rVV10 gave the saddles' heights over their two ends within 0.008 eV of this program's on average (1.0% of their mean size), and 0.04 eV at worst."], "search": "The learned potential PET-MAD relaxed 56 starts, and then 32 changes to the lowest. The starts brought the free molecule down onto the layer or into a hole in it, or took its poses from the clean face, so a lower form may lie behind a barrier. Some were set aside, as it broke up (7 starts). Another learned potential relaxed the lowest again. DFT relaxed 3 of the proposed structures.", "reaction": "RuF5(g) → RuF5*", "its_energy_eV": {"covered": {"rev-vdW-DF2": -8.53, "r²SCAN+rVV10": -8.92, "optB88-vdW": -8.88, "RPBE": -6.73, "range": "2.19 eV, 26% of their mean size (0.39 eV without RPBE)", "signs": "agree"}, "clean": {"rev-vdW-DF2": -8.92, "r²SCAN+rVV10": -9.21, "optB88-vdW": -9.2, "RPBE": -7.77}}, "rise_from_the_clean_face_eV": {"rev-vdW-DF2": 0.39, "r²SCAN+rVV10": 0.29, "optB88-vdW": 0.32, "RPBE": 1.04, "range": "0.75 eV, 147% of their mean size (0.10 eV without RPBE)", "signs": "agree"}, "in_rev-vdW-DF2": {"bonded": "Ru to 4 Al and 1 Ru; F to 1 Al (×4)", "bonded_on_the_clean_face": "Ru to 4 Al and 1 Ru; F to 1 Al (×4)", "bonds_to_the_slab_Å": {"Ru1–Al(s)": [2.72, 2.72, 2.74, 2.74], "Ru1–Ru(s)": [3.07], "F2–Al(s)": [1.78], "F3–Al(s)": [1.78], "F4–Al(s)": [1.78], "F5–Al(s)": [1.78]}, "own_bonds_Å": {"Ru1–F2": 2.08, "Ru1–F3": 2.1, "Ru1–F4": 2.1, "Ru1–F5": 2.1, "Ru1–F6": 1.93}, "bader_charge_e": -3.0, "bader_charges_e": {"Ru1": 0.84, "F2": -0.81, "F3": -0.81, "F4": -0.81, "F5": -0.81, "F6": -0.61}, "work_function_eV": {"the_layer_alone": 3.69, "with_it": 5.13}, "to_the_nearest_spectators_Å": ["F2–H(l) 2.30", "F2–H(l) 2.31", "F5–H(l) 2.32"], "structure_Å": "Ru1 0.00 0.00 1.57; F2 0.39 -2.04 1.65; F3 -0.40 2.06 1.64; F4 2.05 0.45 1.63; F5 -2.04 -0.50 1.64; F6 -0.01 -0.01 3.50; Ru(s) 0.01 -0.02 -1.50; Al(s) -0.44 2.07 -0.14; Al(s) 2.11 0.37 -0.15; Al(s) -2.07 -0.47 -0.14; Al(s) 0.42 -2.11 -0.14; H(l) 2.31 -3.03 2.43; H(l) -0.60 -4.00 2.37; H(l) -3.72 0.88 2.43"}, "doubts": ["Some of these results are doubtful; see the notes after them."], "notes_on_the_results": {"doubts": ["On PET-MAD 7 of 56 starts of RuF5* broke up, so it may split where it reaches the slab, as most of those starts put it in a ready hole in the layer. Its state is only the lowest that stayed whole.", "On PET-MAD 50 of 112 starts of RuF5* on the clean face broke up, so it may split as it lands. Its state is only the lowest that stayed whole."]}, "run_times": ["a search for a fragment's layers with the learned potential PET-MAD (201 atoms): 7,344 s on 16 vCPUs (AMD EPYC).", "anneals by molecular dynamics, and relaxations with a learned potential, and not DFT (123 atoms): 95 s on one shared H100.", "relaxations with a learned potential, and not DFT, 2 runs (123 to 129 atoms): 1 to 2 s each on one shared H100.", "rev-vdW-DF2 relaxation of a slab in our DFT code, 8 runs (123 to 129 atoms): 159 to 337 s each on 16 vCPUs (AMD EPYC, Intel Xeon).", "rev-vdW-DF2 single point on a slab in our DFT code, with a search for lower electronic states, 5 runs (123 to 129 atoms): 60 to 456 s each on 16 vCPUs (AMD EPYC, Intel Xeon).", "a search for a fragment's poses with the learned potential PET-MAD (90 atoms): 1,112 s on 16 vCPUs (Intel Xeon).", "a search for a fragment's poses among spectators with the learned potential PET-MAD (129 atoms): 1,536 s on 16 vCPUs (AMD EPYC).", "r²SCAN+rVV10 single point on a slab in our DFT code, with a search for lower electronic states, 3 runs (123 to 129 atoms): 146 to 544 s each on 16 vCPUs (AMD EPYC, Intel Xeon).", "optB88-vdW single point on a slab in our DFT code, with a search for lower electronic states, 3 runs (123 to 129 atoms): 72 to 159 s each on 16 vCPUs (AMD EPYC, Intel Xeon).", "RPBE single point on a slab in our DFT code, with a search for lower electronic states, 3 runs (123 to 129 atoms): 57 to 115 s each on 16 vCPUs (AMD EPYC, Intel Xeon).", "rev-vdW-DF2 force constants of an adsorbate by finite differences in our DFT code (129 atoms): 432 s on 16 vCPUs (AMD EPYC).", "rev-vdW-DF2 relaxation with a molecule's height held in our DFT code, with the learned potential PET-MAD choosing the steps, 2 runs (129 atoms): 423 to 492 s each on 16 vCPUs (AMD EPYC).", "rev-vdW-DF2 single point on a slab in our DFT code, with a search for lower electronic states (129 atoms): 734 s on 32 vCPUs (Intel Xeon).", "r²SCAN+rVV10 single point on a slab in our DFT code, with a search for lower electronic states (129 atoms): 1,073 s on 32 vCPUs (Intel Xeon).", "optB88-vdW single point on a slab in our DFT code, with a search for lower electronic states (129 atoms): 152 s on 32 vCPUs (AMD EPYC).", "RPBE single point on a slab in our DFT code, with a search for lower electronic states (129 atoms): 153 s on 32 vCPUs (AMD EPYC)."]}